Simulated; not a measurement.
{"formula": "CuInO(PO4)", "space_group": "Pnma", "property": "vacancy", "of": {"defect": "O vacancy", "site": ["O", "4c", 0.4319, 0.25, 0.3762], "charge": 0}, "method": {"name": "r²SCAN supercell, relaxed in a fixed cell", "program": "dft", "known_error": "In 25 pure metals the vacancy's energy was 0.3 eV from the measured one on average and up to 1.1 eV off, and O's in twelve oxides 0.8 eV and up to 1.9; no alloy or metallic compound was checked, and of magnetic compounds only two oxides, whose O vacancies were 0.3 and 0.9 eV too high."}, "notes": ["It is in an antiferromagnetic supercell of 128 atoms that repeats every 12.6 Å.", "In the compound the chemical potential of O is at most its element's, and wherever it is lower, the vacancy costs less by as much.", "Only the neutral defect was calculated, though in a crystal with a gap a charged one may cost less.", "An element's sites are numbered in the order in which the structure lists them.", "The remaining notes are on the crystal's structure and ground state.", "r²SCAN can choose the wrong magnetic order, or give one to a crystal that really has none."], "caution": "The crystal's structure or ground state is in some doubt; see the notes after the results.", "values": {"formation_energy_with_its_atom_put_in_its_element_eV": 3.77, "the_same_with_no_atom_moved_eV": 4.19, "element_as": "O₂ molecules", "change_of_net_moment_muB": 0.0}, "structure": {"cell": {"a": 7.84, "b": 6.645, "c": 7.277}, "sites": [["Cu", "4a", 0, 0, 0], ["In", "4c", 0.1774, 0.25, 0.2874], ["P", "4c", 0.3951, 0.25, 0.8583], ["O", "4c", 0.0681, 0.25, 0.5489], ["O", "4c", 0.2457, 0.25, 0.9925], ["O", "4c", 0.4319, 0.25, 0.3762], ["O", "8d", 0.1215, 0.563, 0.2308]], "relaxed_in": "r²SCAN", "starting_structure": "a measured one from the Crystallography Open Database"}, "ground_state": {"method": "r²SCAN", "program": "dft", "energy_above_hull_meV_per_atom": 15, "magnetic_order": "antiferromagnetic"}, "notes_on_the_results": {"notes": ["Of the sites that DFT relaxed, the cheapest is O3.", "Relaxing moves the nearest atoms: 2 Cu by 0.11 Å inwards; 2 In by between 0.15 Å inwards and 0.16 Å outwards.", "The crystal's gap in r²SCAN is 1.68 eV, and the vacancy leaves 2.0 electrons in it, about 0.6 eV above the valence band. Further filled levels lie up to about 0.1 eV above the valence band.", "A learned potential (PET-OMat) gave DFT its first guesses, and found no other low minimum by pushing the atoms around this vacancy. Also relaxed: another O3, at the same energy (its largest move is O's 0.23 Å and its highest filled level lies about 0.6 eV above the valence band); O1, 0.45 eV higher (its largest move is In's 0.38 Å and its shortest new contact is In–P at 2.72 Å); another O1, 0.45 eV higher (its largest move is In's 0.38 Å and its shortest new contact is In–P at 2.72 Å); O4 from its first guess, 0.79 eV higher; another O4 from its first guess, 0.79 eV higher; O4 from the undistorted crystal, 0.84 eV higher; another O4 from the undistorted crystal, 0.84 eV higher. Further sites were relaxed only with that potential, which puts O2 and another O2 higher, though it can misrank them.", "The remaining notes are on the crystal's structure and ground state.", "Without a U, the gap in r²SCAN of a compound with moments on an open d shell can be several times too narrow."]}, "run_times": {"this_property": ["The learned potential PET-OMat, relaxations of a supercell with a vacancy (127 atoms, 8 defect positions): 5.6 min on 16 vCPUs (AMD EPYC).", "r²SCAN relaxation in a fixed cell, 11 runs (4 k-points, spin-polarised): from 46 s (128 atoms, 5 steps) to 4.1 min (127 atoms, 7 steps) on 16 vCPUs, summing to 25 min.", "r²SCAN single point, 10 runs (spin-polarised): from 24 s (64 atoms, 8 k-points) to 4.5 min (127 atoms, 16 k-points) on 16 vCPUs, summing to 15 min.", "Together these used 12 vCPU-hours.", "Its runs, timed or not, include those on the perfect crystal, but not any shared ones behind its element's energy."]}}